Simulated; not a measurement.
{"formula": "WRh4Ir2", "space_group": "C2/m", "property": "optical response and colour of a metal", "method": {"name": "r²SCAN", "program": "dft", "known_error": "In our tests on 21 metals, its reflectance near 633 nm missed the measured one by 4 percentage points in the median, but by 19 to 28 in copper, TiN and AuAl₂, and in an earlier test by 38 in VN."}, "notes": ["The spectrum is that of independent particles, without local fields or spin–orbit coupling. The free electrons' damping isn't calculated, but taken as 0.1 eV. The transitions between bands are smeared by 0.1 eV, and their lifetimes, which would smooth peaks and dips, are left out.", "A reflectance is a flat surface's at normal incidence, and the colour is that of its mirror reflection in daylight. They and ε are means over polarisations. The film is free-standing and has that mean ε, and the sunlight is AM1.5G. The sphere is far smaller than the wavelength, and a value for a range is a mean over photon energy.", "The lowest plasmon is taken as the first energy at which ε₁ rises through zero with an ε₂ under 2, or under 5 if that zero is sharp."], "structure": {"cell": {"a": 8.557, "b": 3.844, "c": 6.076, "beta": 98.35}, "sites": [["W", "2a", 0, 0, 0], ["Rh", "4i", 0.1441, 0, 0.4217], ["Rh", "4i", 0.4326, 0, 0.283], ["Ir", "4i", 0.2875, 0, 0.8589]], "relaxed_in": "r²SCAN", "starting_structure": "a calculated one from the Alexandria database"}, "values": {"unscreened_plasma_energy_of_free_electrons_eV": 5.01, "least_unscreened_plasma_energy_over_polarisations_eV": 4.6, "polarisation_of_plasmon_and_onset": "in the direction in which the crystal conducts best", "lowest_plasmon_eV": null, "interband_onset_eV": null, "reflectance_percent": {"450 nm": 70, "550 nm": 71, "633 nm": 75, "650 nm": 75}, "permittivity_at_633_nm": {"ε1": -21, "ε2": 40}, "interband_ε2": {"0.5 eV": 214, "0.75 eV": 127, "1 eV": 89, "1.25 eV": 74, "1.5 eV": 56, "2 eV": 38, "3 eV": 24, "5 eV": 6.6}, "plasmonic_quality_−ε1/ε2_at_633_nm": 0.53, "colour_CIELAB": {"L*": 88, "a*": 1, "b*": 1, "C*": 2}, "sunlight_absorbed_by_an_opaque_piece_percent": 24, "daylight_through_a_10_nm_film_percent": 10, "width_of_hyperbolic_range_eV": 0.0, "absorption_of_a_small_sphere_in_water_um2_per_um3": {"400 to 700 nm": 7.3, "700 to 1350 nm": 1.9}, "mean_interband_ε2_from_800_to_2500_nm": 103}, "ground_state": {"method": "r²SCAN", "program": "dft", "energy_above_hull_meV_per_atom": 36, "magnetic_order": "none"}, "notes_on_the_results": {"notes": ["The free electrons' plasma energy is 5.01 eV (5.7 nearly perpendicular to the bc plane, 4.6 at 6° from c and 4.6 along b). The plasmon is given for light polarised in the direction in which the crystal conducts best. That polarisation's ε₁ first rises through zero at 9.42 eV, but with an ε₂ of 2.5 that is too damped to count as a plasmon. With such a loss a zero counts only if its width is under a fifth of its energy, and this one's width is 3.10 eV. That polarisation has no plasmon up to 24 eV.", "For light polarised in the direction in which the crystal conducts best, the ε₂ of the transitions between bands is already over 1 at 0.3 eV, the lowest energy that is looked at, so no onset is given.", "At 633 nm, depending on the polarisation, the reflectance runs from 73 to 77%, a contrast of 4 points.", "The absorption of a small sphere of it in water has no strong, clear peak between 0.5 and 5 eV, but rises to 54 μm² per μm³ by 5 eV. The sphere's plasmon needs ε₁ near −3.5 and a small ε₂."]}, "run_times": {"this_property": ["r²SCAN single point with independent-particle optics (7 atoms, 588 k-points, 126 bands, k·p interpolation between the k-points): 3.0 min on 4 vCPUs (AMD EPYC)."]}}